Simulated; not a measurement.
{"formula": "CdFe(SO4)2", "space_group": "C2/m", "property": "relaxed structure and formation energy", "method": {"name": "r²SCAN+U (U = 2.5 eV on Fe)", "program": "dft", "known_error": "On oxides and halides with a U in our tests, it missed measured formation enthalpies by 0.03 eV per atom and volumes by 1% on average. Its competing phases and elements may have used any of our builds. Put on one zero, their energies agreed within 0.13 meV per atom in nine of ten, but about one magnetic run in fifty ended in another state."}, "notes": ["A learned potential took the relaxation's first steps, and DFT finished it. No distortion of lower symmetry was looked for, except any that an order of spins or orbitals brings, so the crystal may be unstable against one.", "The hull is built from a list of measured and predicted phases of these elements, in the same method. Most of those were relaxed by a learned potential and then loosely by DFT, which in a few left the potential's cell as it was.", "The energies of the metals with a U, and of O₂, F₂ and Cl₂, each have a shift that is fitted to measured formation enthalpies.", "A label such as O1 counts that element's sites, in the structure's order.", "Through its 6 O, Cd shares edges with 2 Fe, and corners with 6 S. Through its 6 O, Fe shares edges with 2 Cd, and corners with 6 S. Through its 4 O, S shares corners with 3 Cd and 3 Fe.", "The formation energy is relative to hcp Cd, Fe's fitted energy, orthorhombic S₈ and O₂'s fitted energy.", "Our list of phases has no other structure of this formula, so none was compared.", "Its gap is called direct or indirect in the zone of the magnetic cell, which is twice as large as the crystal's primitive cell and folds its bands.", "In our tests on oxides, the gap in r²SCAN with a U missed measured ones by 0.5 eV on average, and was about as often too wide as too narrow.", "r²SCAN+U can choose the wrong magnetic order, or give one to a crystal that really has none."], "caution": "Some of these results are doubtful; see the notes after them.", "values": {"formation_energy_eV_per_atom": -1.639, "energy_above_hull_meV_per_atom": 0, "band_gap_eV": 3.09, "gap_is_direct": false, "least_direct_gap_eV": 3.12, "density_g_per_cm3": 4.04, "volume_Å3_per_atom": 12.36, "magnetic_order": "antiferromagnetic", "kind_of_order_is_decided_in_this_method": true, "net_moment_μB_per_formula_unit": 0.0, "dimensions_of_bonding": 3, "is_polar": false, "nearest_neighbours_Å": {"S–O": 1.46, "Fe–O": 2.03, "Cd–O": 2.25}, "neighbours": {"Cd": "6 O (2 at 2.25 and 4 at 2.34 Å) [CdO₆ octahedron, angles 76 to 104°]", "Fe": "6 O (2 at 2.03 and 4 at 2.19 Å) [FeO₆ octahedron, angles 82 to 98°]", "S": "4 O (2 at 1.46 and 2 at 1.50 Å)", "O1": "1 S at 1.46 Å and 1 Fe at 2.03 Å (S–O–Fe 139°)", "O2": "1 S at 1.46 Å and 1 Cd at 2.25 Å (S–O–Cd 134°)", "O3": "1 S at 1.50 Å, 1 Fe at 2.19 Å and 1 Cd at 2.34 Å"}, "shortest_distances_of_other_pairs_Å": {"Cd–Fe": 3.45}, "lowest_mixture_of_other_formulas": [{"formula": "CdSO4", "space_group": "Pmn2_1", "share_of_atoms": 0.5, "formation_energy_eV_per_atom": -1.632, "structure_is_from": "the Materials Project"}, {"formula": "FeSO4", "space_group": "Cmcm", "share_of_atoms": 0.5, "formation_energy_eV_per_atom": -1.642, "structure_is_from": "the Materials Project"}], "energy_above_that_mixture_meV_per_atom": -2}, "structure": {"cell": {"a": 8.109, "b": 5.299, "c": 6.904, "beta": 91.59}, "sites": [["Cd", "2a", 0, 0, 0], ["Fe", "2c", 0, 0, 0.5], ["S", "4i", 0.3549, 0, 0.7408], ["O", "4i", 0.2454, 0, 0.5687], ["O", "4i", 0.2685, 0, 0.9241], ["O", "8j", 0.0377, 0.2701, 0.2649]], "relaxed_in": "r²SCAN+U (U = 2.5 eV on Fe)", "before_relaxation": {"source": "a calculated one, made by putting other elements into a structure from the Materials Project or the Crystallography Open Database and relaxing it with the learned potential PET-OMat", "space_group": "C2/m", "cell": {"a": 8.283, "b": 5.332, "c": 7.041, "beta": 91.06}, "sites": [["Cd", "2a", 0, 0, 0], ["Fe", "2c", 0, 0, 0.5], ["S", "4i", 0.3505, 0, 0.7419], ["O", "4i", 0.2424, 0, 0.5738], ["O", "4i", 0.2658, 0, 0.9241], ["O", "8j", 0.043, 0.2702, 0.2649]]}}, "notes_on_the_results": {"notes": ["Occupations of the d shells' natural orbitals, out of 1 for each spin, with U = 2.5 eV on Fe: Fe, majority 1.00 × 3, 0.99 × 2 and minority 0.99, 0.10, 0.07, 0.03 × 2.", "The electrons with a U may settle in several states, and this is the lowest that a search found in this cell."]}, "run_times": {"relaxation_and_ground_state": ["The learned potential PET-OMat, first guess at the structure, which DFT may not use (12 atoms): 8 s on 4 vCPUs (AMD EPYC).", "r²SCAN+U single point, 14 runs: from 3 s (12 atoms, 60 k-points, light settings) to 30 s (24 atoms, 24 k-points, spin-polarised, light settings) on 4 vCPUs, summing to 3.1 min.", "r²SCAN+U single point, 4 runs (spin-polarised): from 6 s (24 atoms, 48 k-points, light settings) to 44 s (24 atoms, 144 k-points) on 16 vCPUs, summing to 77 s.", "r²SCAN+U search for the lowest filling of the orbitals, 2 runs (spin-polarised, light settings): 30 s (12 atoms, 18 k-points) and 32 s (24 atoms, 12 k-points) on 4 vCPUs (Intel Xeon Platinum 8488C).", "r²SCAN+U relaxation (12 atoms, 60 k-points, spin-polarised, 7 steps): 33 s on 4 vCPUs (Intel Xeon Platinum 8488C).", "r²SCAN+U single point with band energies, 2 runs (24 atoms, 144 k-points, spin-polarised): 4 s (bands at 29 k-points) and 4 s (bands at 134 k-points) on one H100 GPU.", "Together these used 40 vCPU-minutes and 8 s of an H100."]}}